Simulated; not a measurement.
{"property": "how strain changes a hop's barrier", "host": "zinc-blende ZnS", "formula": "ZnS", "defect": "an interstitial Sb", "symbol": "Sb_i", "method": "Plane-wave PAW DFT, in a supercell of 256 sites with one k-point away from Γ, Gaussian smearing of 0.01 eV and no symmetry, at 0 K and without vibrations, dispersion or spin–orbit coupling. The starts are the lowest form and the highest saddle of the lowest path for long-range travel that a search with elastic bands had found in r²SCAN, without strain and with an older build. r²SCAN relaxed the atoms to 0.005 eV/Å without strain, and to 0.01 at each strain of the series. The saddle, to twice those forces, came from a minimum-mode search that tested its curvature and order once but not its ends, and was mostly followed by relaxations across that mode and our own Newton steps along it. HSE06 and PBEsol each moved the atoms again, without strain. Each method has its own lattice and elastic constants, and its cutoff's middle is 450 eV in r²SCAN, 390 eV in HSE06 and 390 eV in PBEsol. Each relaxed cell was searched for lower electronic states. A strained one starts from the unstrained structure and magnetic order, so another form may come lower under strain. Dipoles come from the stress less the perfect supercell's, averaged over the defect's own symmetry. Charged formation energies have Kumagai and Oba's correction, with r²SCAN's static permittivity and its slope in the strain. Their dipoles take the band edge's own slope, in place of the program's estimated offset. A barrier is a plain difference of energies.", "known_error": "This kind missed its check against measurements. The main methods missed five measured migration volumes, all small, by 93% of their mean size on average. Only one was in a host with a gap, germanium, where r²SCAN has the right sign but over twice the size. No saddle's anisotropy was checked. A migration volume can depend on the supercell's size, mostly in oxides and Ge. In r²SCAN a larger supercell changed 13 of 77 migration volumes by over 10% and 0.5 Å³, with a median of 19% among those. Ten of them were among the 32 in oxides, and two among the five in Ge.", "definitions": "Strain and stress are positive in tension. The conventional cell's a lies along x and its b in the plane of x and y, and tensors are listed as xx, yy, zz, yz, xz and xy. The elastic dipole is minus the formation energy's slope in the strain, with the atoms' chemical potentials fixed. The relaxation volume is that energy's slope in the pressure, where 1 Å³ is 6.24 meV/GPa. It's the crystal's change of volume at a fixed number of sites. An atom's listed neighbours are only its nearest, and may leave out bonds that are over about a tenth longer. A charged defect's values depend on where its electrons go, and have the Fermi level tied to the valence band's top unless they name the conduction band. Where a strain splits either edge, dipoles and slopes take its mean. The barrier is the saddle's energy over the lowest form's, which needn't lie beside it, and leaves out the defect's formation. The migration dipole is the saddle's less the mean over the lowest form's orientations, and a positive migration volume means that pressure raises the barrier. Under biaxial strain the crystal is a film on the named plane with a free face, and under uniaxial stress a bar along the named direction with free sides, both by linear elasticity. Slopes are for the printed orientation under each equivalent plane or direction. The series takes at each sign the one that lowers the energy most, as if the defect could turn, and does so for the form and the saddle separately, so it gives the easiest copy of this hop, which needn't be enough for long-range travel. The barrier's slopes hold only while a strain splits the lowest form's orientations by less than kT.", "notes": ["This charge needn't be the stable one at a given Fermi level.", "In r²SCAN a first try at the saddle didn't finish, so its limits on the forces are 2.5 times the usual ones.", "In r²SCAN the search for lower electronic states lowered the saddle by 0.03 eV, and the values are for that lower state.", "At a volume change of -1.5% in r²SCAN, the saddle may have changed its form, as its spin moved and its energy is 150 meV lower than the stresses account for.", "At a volume change of -1.5% in r²SCAN, the search took the saddle to another electronic state, 0.15 eV lower.", "At a volume change of +1.5% in r²SCAN, the saddle may have changed its form, as its spin moved and its energy is 150 meV lower than the stresses account for.", "At a volume change of +1.5% in r²SCAN, the search took the saddle to another electronic state, 0.15 eV lower.", "At a biaxial strain of -2% in r²SCAN, the saddle may have changed its form, as its spin moved.", "At a biaxial strain of -1% in r²SCAN, the saddle may have changed its form, as its spin moved and its energy is 153 meV lower than the stresses account for.", "At a biaxial strain of -1% in r²SCAN, the search took the saddle to another electronic state, 0.15 eV lower.", "At a biaxial strain of +1% in r²SCAN, the saddle may have changed its form, as its spin moved and its energy is 152 meV lower than the stresses account for.", "At a biaxial strain of +1% in r²SCAN, the search took the saddle to another electronic state, 0.15 eV lower.", "At a biaxial strain of +2% in r²SCAN, the saddle may have changed its form, as its spin moved.", "At a uniaxial strain of -1% in r²SCAN, the saddle may have changed its form, as its spin moved and its energy is 150 meV lower than the stresses account for.", "At a uniaxial strain of -1% in r²SCAN, the search took the saddle to another electronic state, 0.15 eV lower.", "At a uniaxial strain of +1% in r²SCAN, the saddle may have changed its form, as its spin moved and its energy is 150 meV lower than the stresses account for.", "At a uniaxial strain of +1% in r²SCAN, the search took the saddle to another electronic state, 0.15 eV lower."], "host_crystal": {"space_group": "F-43m", "a_b_c_Å": {"r²SCAN": [5.39, 5.39, 5.39], "HSE06": [5.425, 5.425, 5.425], "PBEsol": [5.357, 5.357, 5.357]}, "volume_per_atom_Å3": {"r²SCAN": 19.58, "HSE06": 19.96, "PBEsol": 19.21}, "bulk_modulus_GPa": {"r²SCAN": 79, "HSE06": 75, "PBEsol": 79}, "elastic_constants_in_r²SCAN_GPa": {"C11": 107, "C12": 64, "C44": 50}, "band_gap_eV": {"r²SCAN": 2.71, "HSE06": 3.28, "PBEsol": 2.09}, "gap_under_pressure_meV_per_GPa": {"r²SCAN": 58.5, "HSE06": 63.2, "PBEsol": 54.6}}, "lowest_form": {"charge": 1, "net_spin_μB": 0, "structure_in_r²SCAN": {"point_group_within_0.04_Å": "3m", "in_words": "One Sb lies between the sites, with 1 Zn at 2.40 Å and 3 S at 2.63 Å. One S has 1 Zn at 2.09 Å and 3 Zn at 2.39 Å, and lies 0.94 Å from a site of S, which in the perfect crystal has 4 neighbours at a mean 2.33 Å. One Zn lies between the sites, with 1 S at 2.09 Å and 1 Sb at 2.40 Å. A site of Zn, which in the perfect crystal has 4 neighbours at a mean 2.33 Å, is empty, with 3 S at 2.79 Å and 1 S at 3.27 Å from its middle. The host's other largest moves are S by 0.46 Å, S by 0.46 Å and S by 0.46 Å.", "nearest_atoms_Å": ["Sb -1.17 -1.17 -1.17", "S 1.42 1.42 1.42", "Zn 0.22 0.21 0.22", "Zn 2.43 2.43 -0.50", "Zn 2.43 -0.50 2.42", "Zn -0.50 2.43 2.42", "S -2.10 -2.10 1.11", "S 1.11 -2.10 -2.10", "S -2.10 1.11 -2.10"]}, "Bader_charges_and_volumes_in_r²SCAN": "Sb +0.82 e and 22.7 Å³; S -0.92 e and 23.7 Å³; Zn +0.51 e and 19.8 Å³; the perfect host's S -0.97 e and 26.1 Å³; the perfect host's Zn +0.97 e and 13.1 Å³", "elastic_dipole_eV": {"r²SCAN": [20.1, 20.1, 20.1, 2.7, 2.7, 2.7], "HSE06": [19.0, 19.0, 19.0, 2.6, 2.6, 2.6], "PBEsol": [19.1, 19.1, 19.1, 2.3, 2.3, 2.3]}, "relaxation_volume_Å3": {"r²SCAN": 41.0, "HSE06": 40.5, "PBEsol": 38.7}, "relaxation_volume_with_the_Fermi_level_at_the_conduction_band_Å3": {"r²SCAN": 50.4, "HSE06": 50.6, "PBEsol": 47.5}}, "saddle": {"charge": 1, "net_spin_μB": 0, "structure_in_r²SCAN": {"point_group_within_0.04_Å": "mm2", "in_words": "One Sb lies between the sites, with 1 Zn at 2.54 Å and 2 S at 2.55 Å. One Zn lies between the sites, with 2 S at 2.20 Å and 1 Sb at 2.54 Å. A site of Zn, which in the perfect crystal has 4 neighbours at a mean 2.33 Å, is empty, with 2 S at 2.73 to 2.74 Å and 2 S at 3.04 Å from its middle. The host's other largest moves are S by 0.71 Å, S by 0.71 Å, S by 0.42 Å and S by 0.42 Å. The largest moments, in μB, are 0.20 on Sb.", "nearest_atoms_Å": ["Zn 0.00 -1.26 0.00", "Sb 0.00 1.27 0.00", "S -1.52 -1.70 1.52", "S 1.52 -1.70 -1.52", "S 1.78 1.70 1.78", "S -1.78 1.70 -1.78"]}, "Bader_charges_and_volumes_in_r²SCAN": "Sb +0.58 e and 24.7 Å³; Zn +0.71 e and 16.3 Å³", "elastic_dipole_eV": {"r²SCAN": [18.1, 21.7, 18.1, 0.0, 4.1, 0.0], "HSE06": [17.6, 20.6, 17.6, 0.0, 4.3, 0.0], "PBEsol": [17.1, 20.6, 17.1, 0.0, 3.8, 0.0]}, "relaxation_volume_Å3": {"r²SCAN": 39.3, "HSE06": 39.7, "PBEsol": 37.1}, "relaxation_volume_with_the_Fermi_level_at_the_conduction_band_Å3": {"r²SCAN": 48.7, "HSE06": 49.8, "PBEsol": 45.9}}, "hop": {"largest_moves_between_its_ends": "Sb by (1.2, 0.0, -1.2) Å", "barrier_eV": {"r²SCAN": 0.71, "HSE06": 0.81, "PBEsol": 0.85}, "migration_dipole_eV": {"r²SCAN": [-2.0, 1.6, -2.0, 0.0, 4.1, 0.0], "HSE06": [-1.4, 1.6, -1.4, 0.0, 4.3, 0.0], "PBEsol": [-1.9, 1.5, -1.9, 0.0, 3.8, 0.0]}, "migration_volume_Å3": {"r²SCAN": -1.7, "HSE06": -0.8, "PBEsol": -1.6}, "slopes_of_the_barrier": {"meV_per_%_of_biaxial_strain": {"(0 0 1), (1 0 0)": {"r²SCAN": -20, "HSE06": -18, "PBEsol": -19}, "(0 1 0)": {"r²SCAN": 60, "HSE06": 46, "PBEsol": 57}}, "meV_per_%_of_strain_under_uniaxial_stress": {"[1 1 0], [1 -1 0], [0 1 1], [0 1 -1]": {"r²SCAN": -10, "HSE06": -9, "PBEsol": -10}, "[1 0 -1]": {"r²SCAN": 71, "HSE06": 65, "PBEsol": 67}, "[1 0 1]": {"r²SCAN": -9, "HSE06": -18, "PBEsol": -9}}}, "classical_rates_with_an_assumed_prefactor_of_1e13_per_s": {"at_400_°C": {"log10_of_hops_per_s": {"r²SCAN": 7.7, "HSE06": 7.0, "PBEsol": 6.6}, "factor_at_1_GPa_of_pressure": {"r²SCAN": 1.2, "HSE06": 1.1, "PBEsol": 1.2}, "range_of_the_methods_in_decades": 1.1}}}, "agreement_of_the_methods": "Each of the defect's volumes and slopes has 3 methods. Of the 10 that aren't close to zero, they agree on every sign, and their range is a median 8% of the largest size.", "series_in_r²SCAN": {"hydrostatic_pressure": {"volume_change_%": [-1.5, 0.0, 1.5], "pressure_GPa": [1.22, 0.0, -1.14], "lowest_form": {"mean_distance_from_Sb_to_its_1_nearest_Zn_Å": [2.391, 2.396, 2.4]}, "saddle": {"mean_distance_from_Sb_to_its_1_nearest_Zn_Å": [2.527, 2.54, 2.538]}, "barrier_eV": [0.543, 0.705, 0.568]}, "biaxial_strain_on_(0 0 1)_unless_another_is_named": {"strain_%": [-2.0, -1.0, 0.0, 1.0, 2.0], "stress_GPa": [-2.03, -0.98, 0.0, 0.92, 1.78], "volume_change_per_unit_strain": 0.8, "lowest_form": {"mean_distance_from_Sb_to_its_1_nearest_Zn_Å": [2.391, 2.393, 2.396, 2.398, 2.401]}, "saddle": {"plane": ["(0 1 0)", "(0 1 0)", null, "(0 0 1)", "(0 0 1)"], "mean_distance_from_Sb_to_its_1_nearest_Zn_Å": [2.512, 2.522, 2.54, 2.531, 2.53]}, "barrier_eV": [0.419, 0.488, 0.705, 0.531, 0.507]}, "uniaxial_stress_along_[1 1 0]_unless_another_is_named": {"strain_%": [-1.0, 0.0, 1.0], "stress_GPa": [-0.99, 0.0, 0.96], "volume_change_per_unit_strain": 0.41, "lowest_form": {"direction": ["[1 -1 0]", null, "[1 1 0]"], "mean_distance_from_Sb_to_its_1_nearest_Zn_Å": [2.397, 2.396, 2.399]}, "saddle": {"direction": ["[1 0 -1]", null, "[1 1 0]"], "mean_distance_from_Sb_to_its_1_nearest_Zn_Å": [2.528, 2.54, 2.53]}, "barrier_eV": [0.512, 0.705, 0.568]}}, "run_times": ["r²SCAN relaxation and search for lower states of the perfect supercell, in the DFT code (256 atoms): 191 s on 32 vCPUs (AMD EPYC).", "r²SCAN relaxation and search for lower states, in the DFT code (257 atoms): 337 s on 32 vCPUs (AMD EPYC 9755).", "r²SCAN relaxations and searches for lower states under strain of the perfect supercell, in the DFT code, 6 runs (256 atoms): 303 to 923 s each on 32 vCPUs (AMD EPYC, Intel Xeon).", "r²SCAN relaxations and searches for lower states under strain, in the DFT code (257 atoms): 2,349 s on 32 vCPUs (AMD EPYC 9755).", "r²SCAN saddle search and search for lower states, in the DFT code, 2 runs (257 atoms): 5,984 to 8,667 s each on 32 vCPUs (AMD EPYC 9755).", "r²SCAN saddle searches and searches for lower states under strain, in the DFT code (257 atoms): 5,834 s on 32 vCPUs (Intel Xeon 6975P-C).", "HSE06 relaxation and search for lower states of the perfect supercell, in the DFT code (256 atoms): 50 s on one H200.", "HSE06 relaxation and search for lower states, in the DFT code (257 atoms): 71 s on one H100.", "HSE06 saddle search and search for lower states, in the DFT code (257 atoms): 128 s on one H100.", "PBEsol relaxation and search for lower states of the perfect supercell, in the DFT code (256 atoms): 278 s on 16 vCPUs (Intel Xeon).", "PBEsol relaxation and search for lower states, in the DFT code (257 atoms): 288 s on 16 vCPUs (Intel Xeon 6975P-C).", "PBEsol saddle search and search for lower states, in the DFT code (257 atoms): 1,247 s on 16 vCPUs (Intel Xeon 6975P-C)."]}